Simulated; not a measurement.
{"formula": "Sc2Mn2Ni15", "space_group": "R-3m", "property": "magnetic ground state among collinear orders", "method": {"name": "r²SCAN", "program": "dft", "known_error": "On metals of V to Ni other than oxides and halides in our tests, it told rightly whether a magnet has a net moment or is an antiferromagnet in 82 of 96, made strong magnets' net moments 14% too large on average, and gave moments to 13 of 22 that have no magnetic order. Its competing phases and elements may have used any of our builds. Put on one zero, their energies agreed within 0.13 meV per atom in nine of ten, but about one magnetic run in fifty ended in another state."}, "notes": ["The moments are spins alone, and a site's is that within a sphere whose radius is about 0.4 of its atom's shortest bond.", "A label such as Ni1 counts that element's sites, in the structure's order.", "Moments that are too large can reverse the polarisation's sign, as they do in iron.", "In our tests r²SCAN made most magnetic metals' net moments too large, a few by over half. A weak moment can be several times too large, and even a large one may not be real."], "caution": "Some of these results are doubtful; see the notes after them.", "values": {"magnetic_order": "ferromagnetic", "kind_of_order_is_decided_in_this_method": true, "net_moment_μB_per_formula_unit": 14.82, "magnetisation_T": 0.75, "site_moments_μB": {"Sc": -0.16, "Mn": 3.66, "Ni1": 0.6, "Ni2": 0.58, "Ni3": 0.58}, "spin_polarisation_at_fermi_level_percent": -65, "list_of_orders": [{"order": "parallel spins", "energy_meV_per_magnetic_atom": 0}, {"order": "spins opposed in all of the Mn–Mn pairs at 2.50 Å and 2/3 at 4.93 Å", "energy_meV_per_magnetic_atom": 14.7}, {"order": "spins opposed in all of the Mn–Mn pairs at 2.50 Å and 1/3 at 4.93 Å", "energy_meV_per_magnetic_atom": 16.1}, {"order": "spins opposed in none of the Mn–Mn pairs at 2.50 Å and 1/3 at 4.93 Å", "energy_meV_per_magnetic_atom": 18.1}]}, "structure": {"cell": {"a": 8.139, "c": 12.019}, "sites": [["Sc", "6c", 0, 0, 0.3492], ["Mn", "6c", 0, 0, 0.1042], ["Ni", "9d", 0.5, 0, 0.5], ["Ni", "18f", 0.304, 0, 0], ["Ni", "18h", 0.1647, 0.8353, 0.4883]], "relaxed_in": "r²SCAN", "starting_structure": "a calculated one from the Alexandria database"}, "ground_state": {"method": "r²SCAN", "program": "dft", "energy_above_hull_meV_per_atom": 63}, "notes_on_the_results": {"notes": ["By their coarse meshes of k-points, the list's energies can be several meV off.", "The polarisation is averaged over about 0.1 eV, and is negative since it favours the minority spin.", "This is the lowest state found from ten collinear starts. The list's distances and energies, per Mn or Ni atom, are from rougher runs with fewer k-points, on the structure relaxed from parallel spins. With the two compared states relaxed and with the full k-points, the best other state lies 10.5 meV per Mn or Ni atom higher. The list leaves out further states, from +21 up."]}}